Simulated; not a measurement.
{"formula": "LaNb7O12", "space_group": "P2_1/c", "property": "point defect", "of": {"defect": "F on O's site", "site": ["O", "2a", 0, 0, 0]}, "method": {"name": "HSE06 supercell at one k-point, with the atoms held where r²SCAN left them after a search in PBEsol, and corrected for its size", "program": "VASP 6.6.1, with our DFT code for the band gap and the permittivities, and pydefect 0.10.1 for the correction", "known_error": "Twenty donors' levels were 0.13 eV from measured ones on average, but the eight deeper than 0.1 eV were 0.3 off and the worst 1.2."}, "notes": ["Only the nearest neighbours are listed, so longer bonds may be left out."], "caution": "Some of these results are doubtful; see the notes after them.", "structure": {"cell": {"a": 10.797, "b": 9.226, "c": 10.341, "beta": 104.35}, "sites": [["La", "4e", 0.3335, 0.017, 0.0508], ["Nb", "4e", -0.0001, 0.1146, 0.8398], ["Nb", "4e", 0.1489, 0.6273, 0.9613], ["Nb", "4e", 0.1553, 0.1254, 0.6176], ["Nb", "4e", 0.2799, 0.1159, 0.4075], ["Nb", "4e", 0.2824, 0.6235, 0.2324], ["Nb", "4e", 0.4118, 0.6343, 0.0319], ["Nb", "4e", 0.419, 0.1192, 0.6846], ["O", "2a", 0, 0, 0], ["O", "2c", 0, 0, 0.5], ["O", "4e", 0.0043, 0.2323, 0.6839], ["O", "4e", 0.1363, 0.741, 0.621], ["O", "4e", 0.1388, 0.5056, 0.7839], ["O", "4e", 0.1508, 0.0089, 0.7937], ["O", "4e", 0.1508, 0.236, 0.9541], ["O", "4e", 0.2809, 0.7291, 0.4208], ["O", "4e", 0.2912, 0.2313, 0.2206], ["O", "4e", 0.4139, 0.7304, 0.6873], ["O", "4e", 0.4238, 0.2491, 0.0186], ["O", "4e", 0.4292, 0.502, 0.3562], ["O", "4e", 0.4309, 0.5007, 0.8621]], "relaxed_in": "r²SCAN", "starting_structure": "a calculated one from the Materials Project"}, "values": {"host_band_gap_eV": 1.21, "stable_charges": [1, 0], "further_charges_may_be_stable": true, "transition_levels": [{"charges": "+1/0", "above_valence_band_eV": 0.89, "below_conduction_band_eV": 0.32}]}, "ground_state": {"method": "r²SCAN", "program": "our DFT code", "energy_above_hull_meV_per_atom": 0, "magnetic_order": "none"}, "notes_on_the_results": {"notes": ["Charges from +1 to −1 were calculated, in a supercell of 80 atoms whose images lie 9.2 Å apart. There, at one mean-value k-point, away from Γ, VASP relaxed nine defect structures with PBEsol, and then, with r²SCAN, the best at each charge that the defect held. A relaxation stops, often at its first step in the second functional, once it is predicted to gain under 4 meV more in the first or 8 meV in the second, and that gain is counted. One that runs out of steps may have up to 50 meV left. The size correction (after Kumagai and Oba) uses a static permittivity of 24 to 39 by axis. Of three sites it is on the one that is lowest at a charge of +1, by 0.70 and 1.51 eV in PBEsol. Its other charges were started only there, and on another site its levels may differ. Of the 13 sites that O has, only three were calculated.", "VASP then ran HSE06 on two of the defect's structures and on the perfect cell, with the atoms held. Those are the states that were stable in r²SCAN or might become so, and the hybrid hasn't tested any other charge. The valence-band top is the perfect cell's highest level, moved by r²SCAN's step from its k-point to the true top, and the gap of 1.2 eV is HSE06's by our DFT code.", "As the Fermi level rises through the gap, the defect's charge goes from +1 to 0. (+1/0) lies 0.89 eV above the valence-band top and 0.32 eV below the conduction-band bottom. No negative state was found to be stable in the gap (but no starting structure put a second electron into the first one's distortion).", "Counting from the valence-band top, the study from r²SCAN's energies, in the same gap, has (+1/0) at 1.14 eV. That study's energy at a charge of 0 isn't plain r²SCAN's, whose self-interaction tends to spread a carrier. The trapped electron's energy is taken from its orbital, as calculated in the same structure without that carrier. Not all of that study's levels are settled.", "At a charge of +1, it has 2 Nb at 2.14 Å, where O had 2 Nb at 1.96 Å. At a charge of 0, with one unpaired electron and 74% of the atoms' spin on one Nb, it has 2 Nb at 2.12 to 2.15 Å, where O had 2 Nb at 1.96 Å.", "At a charge of −1 the extra electrons spread widely from each of the search's usual starting structures that settled in PBEsol, whose conduction band lies too low. So three distorted starting structures were relaxed again at a k-point where that band lies 0.13 eV higher. None gave a settled structure with those electrons localised in the gap. A DX centre isn't ruled out.", "The remaining notes are on the crystal's structure and ground state.", "At its size, the gap in r²SCAN is typically 20 to 40% too narrow, by our tests, and can be under half the real one."]}, "run_times": {"this_property": ["Our DFT code, r²SCAN single point (80 atoms, 12 k-points): 94 s on 4 vCPUs (Intel Xeon Platinum 8488C).", "Our DFT code, HSE06 single point (80 atoms, 6 k-points): 5.6 min on 32 vCPUs (AMD EPYC).", "Our DFT code, r²SCAN single point with band energies (80 atoms, 24 k-points, bands at 4 k-points): 76 s on 4 vCPUs (Intel Xeon 6975P-C).", "Our DFT code, r²SCAN DFPT Γ-point phonons, permittivity and Born charges with their ground state (80 atoms, 36 k-points, further k-points of its own for the field's response): 46 s on one H100 GPU.", "pydefect, finite-size charge corrections, 12 runs: 2 to 3 s each on 4 vCPUs, summing to 29 s.", "Its runs, timed or not, include those on the perfect crystal, and the semilocal search for the defect's structures."]}}